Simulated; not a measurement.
{"formula": "Ba3CaTa2O9", "space_group": "P-3m1", "property": "large polarons", "method": {"name": "r²SCAN, by Fröhlich's model and Feynman's solution of it, from the band masses, the Born charges and the vibrations at Γ", "program": "dft", "known_error": "In our tests on six simple semiconductors and halides, the electrons' coupling lay within 20% of the value that follows from measurements in five (listed by Devreese, arXiv:cond-mat/0004497) and was half of it in CuCl (whose measured phonon we took from memory), and holes, edges of d or f bands and compounds of Pb, Bi or Po weren't tested."}, "notes": ["Spin–orbit coupling is left out. Where an edge is made of the levels of Ta, other than s levels, it can change that carrier's mass severalfold, and the other values change with the mass.", "Masses are in electron masses, at the polar phonons' energy from each band edge, and α is the Fröhlich coupling. The model leaves out short-range forces, which can trap a carrier whatever its α.", "The remaining notes are on the crystal's structure and ground state.", "In a wide-gap oxide of Ti, V, Nb, Ta, Mo or W, the gap in r²SCAN is typically 0 to 15% below the measured edge of absorption, by our tests."], "values": {"electron_frohlich_coupling": 2.92, "electron_polaron_binding_meV": 187, "electron_polaron_mass_m_e": 1.6, "hole_frohlich_coupling": 5.0, "hole_polaron_binding_meV": 332, "hole_polaron_mass_m_e": null, "mean_longitudinal_polar_phonon_meV": 62}, "structure": {"cell": {"a": 5.908, "c": 7.298}, "sites": [["Ba", "1a", 0, 0, 0], ["Ba", "2d", "1/3", "2/3", 0.3324], ["Ca", "1b", 0, 0, 0.5], ["Ta", "2d", "1/3", "2/3", 0.8316], ["O", "3e", 0.5, 0, 0], ["O", "6i", 0.1772, 0.8228, 0.687]], "relaxed_in": "r²SCAN", "starting_structure": "a calculated one from the Materials Project"}, "ground_state": {"method": "r²SCAN", "program": "dft", "energy_above_hull_meV_per_atom": 0, "magnetic_order": "none"}, "notes_on_the_results": {"notes": ["ε∞ is 4.21 and ε₀ is 45.2, and 1/ε∞ − 1/ε₀, as a mean over directions, is 0.215. The longitudinal polar modes that screen most lie between 49 and 91 meV.", "Electrons, at Γ: the conductivity mass is 0.86, and α uses ⟨√m⟩² = 0.79. Summed over the polar modes, α is 2.92, and with a mean phonon of 62 meV the length √(ħ/2mω) is 8.9 Å. The polaron is bound by 187 meV, and its mass is 1.6.", "Holes, at A: the conductivity mass is 2.3, and α uses ⟨√m⟩² = 2.3, over 3 bands. Summed over the polar modes, α is 5.00, and with a mean phonon of 62 meV the length √(ħ/2mω) is 5.2 Å. The polaron is bound by 332 meV, and its mass is 9.0. The bands' mixing, which is left out, would make the polaron heavier. By direction and band, the masses run from about 1.0 to 32 or more, so one mass stands for them only roughly. So heavy a carrier, with so short a length, may really be a small polaron, which this model doesn't describe. Many carriers would lie further from the edge than the band was followed, so the conductivity mass and the polaron's mass are rough. The band is no ellipsoid, and by a rough estimate its warping could change the polaron's mass by over a fifth. So the polaron's mass counts as no value. At 0.75 Å⁻¹ from this edge the band is still within 0.05 eV of it, so these carriers' values are rough.", "Each band within 0.12 eV of an edge is calculated out to 0.4 Å⁻¹ from it, and interpolated smoothly between the calculated directions. The conductivity mass is from the carriers' mean squared speed in those bands, by Boltzmann's weights. Their kT is set to two fifths of the phonons' energy, so that a parabolic band's current would be carried at that energy.", "For the coupling and the range of masses, a band is taken as a parabola in each direction, which understates α and the polaron's mass where it flattens further out. Where it doesn't reach the phonons' energy, the parabola is fitted where it comes nearest to that, and is rough. In the coupling, a split-off band counts by its Boltzmann factor at 300 K, or is left out if it's over 0.04 eV away and flat in some direction. A polaron's mass is the conductivity mass times the factor that Feynman's whole solution gives for the ellipsoid that best fits its band."]}, "run_times": {"this_property": ["r²SCAN DFPT Γ-point phonons, permittivity and Born charges with their ground state (15 atoms, 4×4×4 k-mesh, further k-points of its own for the field's response): 42 s on 16 vCPUs (Intel Xeon).", "r²SCAN single point with band energies, 2 runs (15 atoms, 4×4×4 k-mesh, bands at 56 k-points): 21 s each on 4 vCPUs (Intel Xeon).", "Together these used 14 vCPU-minutes."]}}